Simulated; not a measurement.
{"material": "amorphous Si₇₀B₃₀ oxynitride with 9% N", "family": "silicate glasses and oxynitrides", "design": {"base": "Si", "second": "B", "second_percent": 30, "third": null, "third_percent": 0, "fourth": null, "fourth_percent": 0, "nitrogen": 9}, "nominal_atomic_percent": {"B": 10.83, "N": 5.75, "O": 58.15, "Si": 25.27}, "method": "The learned potential PET-MAD-S 1.6 cooled 6 melts of about 98 atoms (starting temperature 4200 to 4500 K) at 120 K/ps, with its pressure corrected to DFT's, to 45% of their starting temperature, and then to 300 K in a few ps. r²SCAN+rVV10 then relaxed each glass's atoms and volume at 0 K. Springs kept the hot anions from pairing. So fast a quench leaves more disorder than a real glass has, and the composition may really crystallise or unmix. VASP then calculated the cells in r²SCAN+rVV10 at one k-point, without spin. A cell counts as relaxed if no force is over 0.15 eV/Å. A learned potential proposes how the ions follow a strain or a field, and directions in which it slides are pinned. That can leave one cell's modulus a fifth too high. The moduli are Voigt's averages, an upper bound. Neighbours are counted within 1.32 times the cation's usual distance to its three nearest anions, and their means are over the cations. The mean bond length averages each kind of bond's median. The formation energy is from the elements' crystals and molecules, whose runs had their own cutoff and k-meshes, with no correction. The electrons' responses are plain r²SCAN's. The spectrum is of independent electrons on a finer mesh, with the empty bands raised by HSE06's shift. Tauc's line is fitted where α is 30,000 to 200,000 per cm, and no gap is given where it ends well below the cells' lowest transitions. The index is at 633 nm, from ε∞ in a finite field, with that spectrum's dispersion.", "check_against_measurements": {"summary": "Against measurements on dense films and bulk glasses of oxides and oxynitrides, this method's mean error, and its root-mean-square error in a change, were: density 1% low and 5% (45 cases); Young's modulus 18% low and 21% (29 cases); index 1% high and 3% (34 cases); dielectric constant κ 3% low and 37% (76 cases); Tauc gap 13% low and 23% (31 cases, and 1 with no value). Over amorphous materials of all sorts, they were 1% high and 2% for 50 bond lengths, and 1% high and 13% for 53 coordination numbers. No formation energy or thermal conductivity was compared.", "properties": {"density": {"bar": "met", "least_change_taken_as_resolved": "12%"}, "Young's modulus": {"bar": "missed, with an error in a change of 21% (23% among films), against a bar of 11% and 64% for predicting no change", "least_change_taken_as_resolved": "26%"}, "refractive index": {"bar": "missed, with an error in a change of 4.1% among films, against a bar of 3.5% and 19% for predicting no change", "least_change_taken_as_resolved": "7%"}, "dielectric constant κ": {"bar": "missed, with an error in a change of 37% (45% among films), against a bar of 15% and 90% for predicting no change", "least_change_taken_as_resolved": "57%"}, "Tauc gap": {"bar": "missed, with an error in a change of 23%, against a bar of 9% and 39% for predicting no change", "least_change_taken_as_resolved": "26%"}, "mean bond length": {"bar": "missed, with an error in a change of 2.7% among films, against a bar of 2% and 22% for predicting no change", "least_change_taken_as_resolved": "4%"}, "mean coordination number": {"bar": "missed, with an error in a change of 13% (15% among films), against a bar of 10% and 69% for predicting no change", "least_change_taken_as_resolved": "17%"}}}, "density_g_per_cm3": {"mean": 2.175, "standard_error": 0.034, "cells": 6}, "youngs_modulus_gpa": {"mean": 60.149, "standard_error": 4.497, "cells": 6}, "refractive_index": {"mean": 1.515, "standard_error": 0.006, "cells": 4}, "static_dielectric_constant": {"mean": 4.045, "standard_error": 0.057, "cells": 4}, "tauc_gap_ev": {"mean": 6.649, "standard_error": 0.121, "cells": 4}, "mean_coordination": {"mean": 3.689, "standard_error": 0.013, "cells": 6}, "mean_bond_length_angstrom": {"mean": 1.571, "standard_error": 0.002, "cells": 6}, "formation_energy_ev_per_atom": {"mean": -2.633, "standard_error": 0.009, "cells": 6}, "reuss_lower_bound_on_youngs_modulus_gpa": 49.626, "neighbours": {"B": {"N": {"number": 0.422, "median_distance_angstrom": 1.473}, "O": {"number": 2.594, "median_distance_angstrom": 1.368}}, "N": {"B": {"number": 0.794, "median_distance_angstrom": 1.473}, "Si": {"number": 2.029, "median_distance_angstrom": 1.715}}, "O": {"B": {"number": 0.487, "median_distance_angstrom": 1.368}, "Si": {"number": 1.525, "median_distance_angstrom": 1.621}}, "Si": {"N": {"number": 0.466, "median_distance_angstrom": 1.715}, "O": {"number": 3.514, "median_distance_angstrom": 1.621}}}, "spectrum": {"note": "Near and below the gap it includes the defect states that so fast a quench leaves.", "photon_energy_ev": [5.6, 6.1, 6.6, 7.1, 7.6, 8.1, 8.6, 9.1, 9.6], "epsilon_2": [0.011, 0.029, 0.034, 0.078, 0.155, 0.232, 0.47, 0.776, 1.171]}, "notes_on_the_results": {"remarks": ["HSE06's highest filled and lowest empty levels at Γ, which may be a defect's, lie 6.43, 4.46, 4.25, 4.31 eV apart in the cells. It puts the six levels on each side of the gap 1.01 eV further apart, on average, than r²SCAN does.", "Tauc's line is fitted to the cells' mean r²SCAN spectrum of independent electrons, raised by that much, where α is 30,000 to 200,000 cm⁻¹. α first reaches 10,000 cm⁻¹ at 6.95 eV and 100,000 cm⁻¹ at 8.50 eV.", "The cells' own indices are 1.508, 1.505, 1.530, 1.516, and those cells' mean density is 2.223 g/cm³."]}, "run_times": ["melt and quench on the learned potential PET-MAD-S 1.6 (with VASP's single points, to correct its pressure), 6 runs (97 to 102 atoms): 6,270 to 7,339 s each on 4 vCPUs (AMD EPYC).", "r²SCAN+rVV10 relaxation in VASP, 6 runs (97 to 102 atoms): 281 to 526 s each on 16 vCPUs (AMD EPYC, Intel Xeon).", "r²SCAN response to a field in VASP, 4 runs (97 atoms): 959 to 1,463 s each on 16 vCPUs (AMD EPYC).", "r²SCAN response to a field in VASP (again, by damped steps, as the Born charges had missed their sum rule), 4 runs (97 atoms): 1,125 to 2,154 s each on 16 vCPUs (AMD EPYC, Intel Xeon).", "r²SCAN+rVV10 force constants in VASP, 4 runs (97 atoms): 374 to 631 s each on 16 vCPUs (AMD EPYC, Intel Xeon).", "r²SCAN+rVV10 elastic constants in VASP, 6 runs (97 to 102 atoms): 507 to 1,353 s each on 16 vCPUs (AMD EPYC, Intel Xeon).", "HSE06 levels in VASP, 4 runs (97 atoms): 107 to 166 s each on 16 vCPUs (AMD EPYC, Intel Xeon).", "r²SCAN optical spectrum in VASP, 4 runs (97 atoms): 411 to 526 s each on 16 vCPUs (AMD EPYC, Intel Xeon)."]}